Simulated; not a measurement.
{"formula": "CuAsO4", "space_group": "C2/m", "property": "dielectric response", "method": {"name": "r²SCAN perturbation theory for the field, and r²SCAN+rVV10 finite displacements for the vibrations, at 0 K", "program": "dft", "known_error": "In our tests against measurements, in r²SCAN, electronic permittivities over 5, in transition metals' compounds, were typically 16% too high (12 crystals), and static ones under 20 in those compounds were 13% off (10, mostly measured at room temperature)."}, "notes": ["In our tests on crystals that have gaps under 1.5 eV and no Pb or Bi, the electronic permittivity was up to 40% off.", "Our six compounds of Cu had electronic permittivities 15 to 38% too high.", "The indices and the reflectance, at normal incidence, hold well below the gap and above the vibrations, and the polarisability is by Clausius and Mossotti's relation. A single permittivity is a mean over directions, and the single index and the reflectance follow from the mean electronic permittivity. The principal indices are listed lowest first, and the birefringence is their spread.", "Tensors have x along a and y in the plane of a and b, and a Born tensor is that of the atom at its site's listed position, with a row for each direction of the field. An element's sites are numbered in the structure's order.", "The listed frequencies are harmonic, at Γ and transverse, with each degenerate set given once. Stability away from Γ wasn't calculated.", "The remaining notes are on the crystal's structure and ground state.", "In our tests on oxides and fluorides of Cu or Ag that is beyond divalent, the gap in r²SCAN+rVV10 was typically 45 to 65% narrower than HSE06's, which may itself be too wide."], "caution": "Some of these results are doubtful; see the notes after them.", "structure": {"cell": {"a": 9.242, "b": 2.711, "c": 5.917, "beta": 122.2}, "sites": [["Cu", "2a", 0, 0, 0], ["As", "2d", 0, 0.5, 0.5], ["O", "4i", 0.1514, 0, 0.586], ["O", "4i", 0.4394, 0, 0.1384]], "relaxed_in": "r²SCAN+rVV10", "starting_structure": "a calculated one from the Alexandria database"}, "values": {"static_permittivity": 12.7, "electronic_permittivity": 7.24, "ionic_permittivity": 5.48, "refractive_index": 2.69, "principal_refractive_indices": [1.773, 2.883, 3.202], "birefringence": 1.429, "reflectance_below_the_gap": 0.21, "electronic_polarisability_Å3_per_formula_unit": 10.1, "static_permittivity_tensor": [[8.68, 0, -6.25], [0, 15.6, 0], [-6.25, 0, 13.9]], "electronic_permittivity_tensor": [[5.3, 0, -2.55], [0, 10.3, 0], [-2.55, 0, 6.16]], "born_charges_e": [{"site": "Cu", "mean": 2.25, "tensor": [[1.38, 0, 0.11], [0, 4.22, 0], [-0.34, 0, 1.16]]}, {"site": "As", "mean": 4.59, "tensor": [[2.38, 0, -2.71], [0, 5.22, 0], [0, 0, 6.19]]}, {"site": "O1", "mean": -1.95, "tensor": [[-1.23, 0, 0.58], [0, -2.75, 0], [-0.19, 0, -1.87]]}, {"site": "O2", "mean": -1.47, "tensor": [[-0.65, 0, 0.72], [0, -1.97, 0], [0.36, 0, -1.8]]}], "infrared_active_frequencies_cm-1": [144, 189, 279, 343, 437, 531, 663, 713, 721], "permittivity_that_each_adds": [0.32, 0.01, 0.08, 2.95, 0.05, 1.58, 0.15, 0.19, 0.14], "other_optical_frequencies_cm-1": [211, 416, 463, 575, 671, 744], "highest_polar_longitudinal_frequency_cm-1": 753}, "ground_state": {"method": "r²SCAN+rVV10", "program": "dft", "energy_above_hull_meV_per_atom": 95, "magnetic_order": "none"}, "notes_on_the_results": {"notes": ["Light that passes straight through the layers has indices of 2.838 and 3.202, which differ by 0.365. The least direct gap is only 1.24 eV in r²SCAN+rVV10, whose gaps are usually too narrow, so the electronic permittivity and the figures that grow with it may be too large. In our tests r²SCAN's ε∞ was 7% above measurement in GaAs, but 29% in Cu₂O, whose band edge has d states.", "For a field straight across the layers the static permittivity is 4.52. Of the 5.48 that the ions add to the mean permittivity, 2.95 comes from the vibration at 343 cm⁻¹ (kinetic energy 62% O and 36% As) and 1.58 from that at 531 cm⁻¹ (73% O and 25% As). The lowest vibration that adds 0.1 or more is at 144 cm⁻¹ (56% Cu, 28% As and 16% O), and adds 0.32. The polar vibrations' mean frequency, weighted by what each adds and taken over inverse squares, is 336 cm⁻¹.", "The lowest optical vibration's kinetic energy is 56% Cu, 28% As and 16% O, and the highest one's 100% O.", "The structure's symmetry forbids piezoelectricity.", "The remaining notes are on the crystal's structure and ground state.", "Another structure of this formula, one built by analogy with a form of AuAsO₄, in space group C2/c, lies 16 meV per atom below the crystal."]}, "run_times": {"this_property": ["r²SCAN+rVV10 finite-difference Γ-point phonons with their ground state (6 atoms, 400 k-points): 23 s on 16 vCPUs (Intel Xeon).", "r²SCAN DFPT permittivity and Born charges with their ground state (6 atoms, 400 k-points, further k-points of its own for the field's response): 12 s on 16 vCPUs (AMD EPYC).", "Together these used 9.3 vCPU-minutes."]}}